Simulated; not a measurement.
{"formula": "Ca4ErO(BO3)3", "space_group": "Cm", "property": "relaxed structure and formation energy", "method": {"name": "r²SCAN", "program": "our DFT code", "known_error": "On compounds of trivalent lanthanides with 4f in the core in our tests, it missed measured volumes by 1.5% and five formation enthalpies by 0.1 eV per atom on average. Its competing phases and elements may have used any of our builds. Put on one zero, their energies agreed within 0.13 meV per atom in nine of ten, but about one magnetic run in fifty ended in another state."}, "notes": ["A learned potential took the relaxation's first steps, and DFT finished it. No distortion of lower symmetry was looked for, except any that an order of spins or orbitals brings, so the crystal may be unstable against one.", "The hull is built from a list of measured and predicted phases of these elements, in the same method. Most of those were relaxed by a learned potential and then loosely by DFT, which in a few left the potential's cell as it was.", "A label such as Ca1 counts that element's sites, in the structure's order.", "Our list of phases has no other structure of this formula, so none was compared.", "The relaxed crystal is itself among the listed phases, one from the Materials Project.", "Er is calculated as trivalent, with its 4f electrons held in the core, so their moment and levels are left out. Its PAW file is pslibrary's, regenerated with an added f projector that was set by agreement with VASP.", "Holding 4f in the core leaves false steps in formation energy from one lanthanide to the next. In our tests against measurement, and relative to La₂O₃, the sesquioxides in plain r²SCAN are bound too weakly by 0.4 eV for each Pr, 0.25 for Nd and 0.1 for Sm, and too strongly by up to 0.1 for Tb to Er and 0.2 for Tm. Gd's and Lu's, with 4f in the valence, are 0.15 and 0.2 too weak on that scale. The steps are smaller in alloys. The energy above the hull mostly cancels these steps. A frozen 4f shell overstates the lanthanides' contraction. In our r²SCAN tests against measured cells, insulators' volumes were typically 2% too large with Pr or Nd and 1 to 2% too small with Dy to Tm, against 0.5% too large with Y, La or Lu.", "The gap in r²SCAN is usually too narrow, but the 4f levels that are left out, above all Pr's and Tb's, can really lie inside a wide gap, and make the real one narrower still."], "values": {"formation_energy_eV_per_atom": -3.246, "energy_above_hull_meV_per_atom": 6, "band_gap_eV": 5.14, "gap_is_direct": true, "least_direct_gap_eV": 5.14, "density_g_per_cm3": 3.91, "volume_Å3_per_atom": 12.25, "magnetic_order_without_4f_moments": "none", "dimensions_of_bonding": 3, "is_polar": true, "nearest_neighbours_Å": {"B–O": 1.37, "Er–O": 2.2, "Ca–O": 2.3}, "neighbours": {"Ca1": "6 O (1 at 2.30, 2 at 2.34 and 3 at 2.35 Å) [CaO₆ octahedron, angles 80 to 103°]", "Ca2": "7 O at 2.33 to 2.77 Å [1 more O at 2.96 Å]", "Er": "6 O at 2.20 to 2.35 Å [ErO₆ octahedron, angles 78 to 105°]", "B1 and B2": "3 O at 1.37 to 1.39 Å", "O1": "2 Er at 2.20 and 2.21 Å and 2 Ca at 2.34 Å", "O2": "1 B at 1.38 Å and 2 Er at 2.29 and 2.35 Å", "O3 and O4": "1 B at 1.37 Å and 3 Ca at 2.30 to 2.43 Å", "O5": "1 B at 1.37 Å and 4 Ca at 2.34 to 2.77 Å", "O6": "1 B at 1.39 Å, 1 Er at 2.31 Å and 2 Ca at 2.34 and 2.35 Å"}, "shortest_distances_of_other_pairs_Å": {"Ca–B": 2.75, "Ca–Ca": 3.5, "Er–Er": 3.5, "Ca–Er": 3.77}, "lowest_mixture_of_other_formulas": [{"formula": "Ca3(BO3)2", "space_group": "R-3c", "share_of_atoms": 0.611, "formation_energy_eV_per_atom": -3.146, "structure_is_from": "the Materials Project"}, {"formula": "CaErO(BO3)", "space_group": "Pnma", "share_of_atoms": 0.389, "formation_energy_eV_per_atom": -3.419, "structure_is_by_analogy": true}], "energy_above_that_mixture_meV_per_atom": 6}, "structure": {"cell": {"a": 8.044, "b": 15.951, "c": 3.504, "beta": 101.15}, "sites": [["Ca", "4b", 0, 0.1117, 0], ["Ca", "4b", 0.119, 0.3169, 0.3228], ["Er", "2a", 0.3625, 0, 0.6764], ["B", "2a", 0.7299, 0, 0.3714], ["B", "4b", 0.3074, 0.1934, 0.7531], ["O", "2a", 0.1926, 0, 0.0981], ["O", "2a", 0.5552, 0, 0.2749], ["O", "4b", 0.1478, 0.1735, 0.5567], ["O", "4b", 0.3165, 0.4253, 0.4196], ["O", "4b", 0.3315, 0.2677, 0.9534], ["O", "4b", 0.4421, 0.1394, 0.746]], "relaxed_in": "r²SCAN", "before_relaxation": {"source": "a calculated one from the Materials Project", "space_group": "Cm", "cell": {"a": 8.131, "b": 16.1, "c": 3.545, "beta": 101.17}, "sites": [["Ca", "4b", 0, 0.112, 0], ["Ca", "4b", 0.1198, 0.3178, 0.3282], ["Er", "2a", 0.3617, 0, 0.6746], ["B", "2a", 0.73, 0, 0.3723], ["B", "4b", 0.3061, 0.1937, 0.7529], ["O", "2a", 0.1931, 0, 0.0969], ["O", "2a", 0.5552, 0, 0.2779], ["O", "4b", 0.1483, 0.1725, 0.5559], ["O", "4b", 0.3164, 0.4255, 0.4196], ["O", "4b", 0.3271, 0.2686, 0.9472], ["O", "4b", 0.442, 0.1401, 0.7513]]}}, "notes_on_the_results": {"notes": ["Through its 6 O, Ca1 shares edges with 5 Ca, and corners with 2 Ca (Ca–O–Ca 99 to 126°), 2 Er and 5 B. Through its 7 O, Ca2 shares edges with 5 Ca and 2 B, and corners with 5 Ca, 2 Er and 3 B. Through its 6 O, Er shares edges with 2 Er, and corners with 8 Ca and 4 B. Through its 3 O, B1 shares corners with 6 Ca and 2 Er. Through its 3 O, B2 shares edges with 2 Ca, and corners with 5 Ca and 1 Er.", "The formation energy is relative to fcc Ca, hcp Er (taken without spin, though weak 5d moments would lower that metal by about 20 meV per atom in r²SCAN with 4f frozen), α-rhombohedral B and O₂ molecules.", "No moments survive from a start with parallel spins.", "The band gap is direct, at Γ."]}, "run_times": {"relaxation_and_ground_state": ["The learned potential PET-OMat, first guess at the structure, which DFT may not use (18 atoms): 13 s on 4 vCPUs (AMD EPYC).", "Our DFT code, r²SCAN single point (18 atoms, 48 k-points, spin-polarised): 36 s on 4 vCPUs (Intel Xeon).", "Our DFT code, r²SCAN single point (18 atoms, 192 k-points): 17 s on 16 vCPUs (Intel Xeon).", "Our DFT code, r²SCAN relaxation (18 atoms, 48 k-points, 5 steps): 10 s on 16 vCPUs (Intel Xeon).", "Our DFT code, r²SCAN single point with band energies (18 atoms, 48 k-points, bands at 94 k-points): 25 s on 16 vCPUs (Intel Xeon).", "Our DFT code, r²SCAN single point with band energies (18 atoms, 48 k-points, bands at 5 k-points): 17 s on 4 vCPUs (Intel Xeon).", "Together these used 18 vCPU-minutes."]}}